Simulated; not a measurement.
{"what": "The passage of one Ag atom through graphene with a Stone–Wales defect.", "series": ["Metals through graphene with a Stone–Wales defect (the metal changes)", "Ag through openings in graphene (the opening changes)", "Ag through sheets with a Stone–Wales defect (the sheet changes)"], "method": "Plane-wave PAW DFT in our DFT code, with a smooth cutoff about 420 eV, Gaussian smearing of 0.05 eV, a dipole correction and a search for lower electronic states at each minimum and top. Structures, and every value that names no other method, are from r²SCAN+rVV10 on a shifted 2×2 k-mesh, at its own lattice constant. The values of HSE06+rVV10, rev-vdW-DF2, RPBE are single points at those structures, and not their own minima or saddles. HSE06's rVV10 has our DFT code's own fitted damping. RPBE has no dispersion. Each value under energies includes the change that r²SCAN+rVV10 gave on a shifted 4×4 k-mesh. The periodic cell is neutral, with one guest, and the sheet free-standing, with no substrate, metal film or field. Energies are static, with no zero-point or thermal terms, and with collinear spin and no spin–orbit coupling.", "search": "The learned potential PET-MAD-S 1.6 proposed the structures: it dropped the atom on up to ten spots of each face (or of one, where they're alike) and put it at 16 random places in the sheet, all within 2.5 Å of the defect's middle, and relaxed 9 ways through, of which 2 had their minima relaxed in DFT. The minima and tops given here were then relaxed in r²SCAN+rVV10, with every atom free and the cell fixed, the tops by a climbing elastic band. The atom was also dropped into the widest channel in r²SCAN+rVV10 itself. The path is the lowest over all those hops, which may be joined through copies by symmetry. Hops that looked far lower than the highest weren't climbed. No path was tried on which the atom stays behind in place of one of the sheet's, so a lower route may exist.", "lab_check": "The barriers are unchecked, as we found no measured one for a metal's passage through a known opening. Against related measurements, mostly on supported sheets or bulk crystals, r²SCAN+rVV10 missed two of our marks. Taking a top under the free atom's energy plus 0.3 eV as passable, it gave 4 of 5 reported outcomes (3 of them inferred with DFT's help), but not the only one that was blocked, Au at bilayer silica. For K on graphene it gave a binding 46% (0.46 eV) stronger, and a height just over 7% lower, than those on graphite, against marks of 25% and 7%. It met our marks on 6 bond lengths in graphene's holes (1.2% off on average; 4 are EXAFS fits of N-doped carbon powders) and on adatoms' sites and magnetism (5 of 6 right, but not Co's site).", "known_errors": "The search can miss a lower path or minimum. A second one, with other random starts and twice the effort, moved 5 of 58 random cases' barriers by over 0.1 eV: one down by 0.4 eV (53%), and four up by 8 to 14%. Another learned potential led DFT to a barrier over 0.1 eV lower in 2 of 27 (by 4 to 5%), and to such a deeper minimum in 1 of 28 (by 7% of its binding). Cells about twice as large moved 10 barriers by 0.05 eV on average (1.5% of their mean, but 45% of the smallest), and their binding energies by up to 7%, though the cases that depend most on the k-mesh weren't among them. In 4 cases VASP, on the same structures, differed by up to 0.02 eV in the barrier (at most 8%) and up to 0.13 eV in the binding energy (29% of that one).", "definitions": "A minimum counts if the guest has pulled none of the sheet's atoms from its place and lies within 3.3 Å of the defect's axis, or else only where no other was found. A landing is the lowest such one that an atom dropped from that side relaxed into, which can lie within the sheet, or at which the proposed paths stopped at over 0.5 Å from the middle on that side, if the way from there has the same top. A barrier is the path's top over that landing, so it leaves out the energy to get away again afterwards. The binding energy is the free atom's and the empty sheet's, less that of the deepest minimum that counts, which needn't lie on the path. A height is over the sheet's middle plane, as that lies about the atom. The solid metal is fcc Ag.", "empty_sheet": {"cell": "C72", "unstrained_lattice_constant_A": 2.455, "faces_are_alike": true, "widest_straight_channel_radius_to_the_nuclei_A": 1.5, "buckling_A": 1.22, "cell_moment_muB": {"r²SCAN+rVV10": 0.0, "HSE06+rVV10": 0.0, "rev-vdW-DF2": 0.0, "RPBE": 0.0}, "work_function_of_the_upper_face_eV": 4.31, "about": "This is the lowest form that was found from starts near the plain cut. One whose atoms have hopped to other sites could be lower.", "largest_move_as_the_opening_relaxed_A": 0.65}, "free_atom_moment_muB": {"r²SCAN+rVV10": 1.0, "HSE06+rVV10": 1.0, "rev-vdW-DF2": 1.0, "RPBE": 1.0}, "outcome": "In the atom's deepest minimum the rotated bond has turned back, so the defect is gone, which gains the sheet alone 5.3 eV in r²SCAN+rVV10. So no binding energy is given.", "energies": {"barrier_from_above_eV": {"r²SCAN+rVV10": 5.48, "HSE06+rVV10": 6.14, "rev-vdW-DF2": 5.59, "RPBE": 5.97}, "top_over_the_free_atom_eV": {"r²SCAN+rVV10": 5.03, "HSE06+rVV10": 5.81, "rev-vdW-DF2": 5.24, "RPBE": 6.07}, "top_over_the_solid_metal_eV": {"r²SCAN+rVV10": 8.2}, "top_over_an_adatom_on_the_perfect_sheet_eV": {"r²SCAN+rVV10": 5.31, "HSE06+rVV10": 5.99, "rev-vdW-DF2": 5.41, "RPBE": 5.82}}, "agreement": {"barrier_from_above": "The 4 functionals span 0.66 eV (12% of r²SCAN+rVV10's value), and agree on the sign.", "top_over_the_free_atom": "The 4 functionals span 1.04 eV (21% of r²SCAN+rVV10's value), and agree on the sign."}, "rates": {"about": "log₁₀ of the passages a second of an atom at the upper landing, by Arrhenius's law with an assumed, and not calculated, attempt frequency of 10¹³ per second. It leaves out getting away on the far side, and the atom's leaving by easier ways.", "at_100_C": {"r²SCAN+rVV10": -61.0, "HSE06+rVV10": -69.9, "rev-vdW-DF2": -62.5, "RPBE": -67.6, "spread_in_decades": 8.9}, "at_400_C": {"r²SCAN+rVV10": -28.0, "HSE06+rVV10": -33.0, "rev-vdW-DF2": -28.9, "RPBE": -31.7, "spread_in_decades": 4.9}}, "landing_from_above": {"height_A": 2.58, "nearest_neighbours_A": {"C": [2.32]}, "guest_hirshfeld_moment_muB": 0.61, "guest_bader_charge_e": 0.2, "largest_move_of_a_sheet_atom_A": 0.17, "cell_moment_muB": {"r²SCAN+rVV10": 1.0, "HSE06+rVV10": 1.0, "rev-vdW-DF2": 1.0, "RPBE": 1.0}, "work_function_of_the_upper_face_eV": 4.27}, "deepest_minimum": {"height_A": 2.77, "nearest_neighbours_A": {"C": [2.76]}, "guest_hirshfeld_moment_muB": 0.86, "guest_bader_charge_e": 0.01, "sheet_bonds_opened": ["C–C from 1.47 to 2.46 Å", "C–C from 1.47 to 2.46 Å"], "sheet_bonds_made": ["C–C from 2.45 to 1.42 Å", "C–C from 2.45 to 1.42 Å"], "largest_move_of_a_sheet_atom_A": 0.97, "cell_moment_muB": {"r²SCAN+rVV10": 1.0, "HSE06+rVV10": 1.0, "rev-vdW-DF2": 1.0, "RPBE": 1.0}, "work_function_of_the_upper_face_eV": 4.35}, "top_of_the_path": {"height_A": 0.2, "nearest_neighbours_A": {"C": [1.93, 1.93, 2.2, 2.2, 2.38, 2.38]}, "guest_hirshfeld_moment_muB": 0.01, "guest_bader_charge_e": 0.62, "sheet_bonds_opened": ["C–C from 1.47 to 3.50 Å", "C–C from 1.47 to 3.50 Å"], "largest_move_of_a_sheet_atom_A": 2.72, "cell_moment_muB": {"r²SCAN+rVV10": 1.0, "HSE06+rVV10": 1.0, "rev-vdW-DF2": 1.0, "RPBE": 1.0}, "work_function_of_the_upper_face_eV": 4.51, "energy_of_bending_the_sheet_alone_eV": 8.06}, "path": {"about": "From above to below, in r²SCAN+rVV10, without the finer mesh. Energies count from the landing from above, and the images' include the smearing's entropy.", "steps": [{"minimum_eV": 0.0, "height_A": 2.58, "nearest_neighbours_A": {"C": [2.32]}}, {"hop": "climbed", "top_eV": 5.19, "images_height_A": [2.58, 2.53, 2.51, 2.5, 2.18, 1.87, 1.48, 1.23], "images_eV": [0.0, 0.04, 0.11, 0.3, 2.37, 5.19, 4.58, 4.36], "images_cell_moment_muB": [1.0, 1.0, 1.0, 1.0, 1.0, 1.0, 1.0, 1.0]}, {"minimum_eV": 4.36, "height_A": 1.23, "nearest_neighbours_A": {"C": [2.02, 2.03, 2.09, 2.13]}}, {"hop": "climbed", "top_eV": 5.49, "images_height_A": [1.23, 0.2, -0.95, -1.49, -1.73, -1.99, -2.31, -2.49, -2.58], "images_eV": [4.36, 5.49, 5.08, 4.82, 4.89, 4.17, 0.34, 0.09, 0.0], "images_cell_moment_muB": [1.0, 1.0, 1.0, 1.0, 1.0, 1.0, 1.0, 1.0, 1.0], "its_dips_relaxed": [{"minimum_eV": 4.6, "height_A": -1.92, "nearest_neighbours_A": {"C": [2.08, 2.15]}}]}, {"minimum_eV": 0.0, "height_A": -2.58, "nearest_neighbours_A": {"C": [2.32]}}], "crosses_this_far_from_the_axis_A": 0.3}, "structures": {"about": "Cartesian positions in Å, from r²SCAN+rVV10, of the guest and of 24 of the sheet's atoms about its way.", "cell": [[14.728, 0.0, 0.0], [-7.364, 12.755, 0.0], [0.0, 0.0, 14.0]], "empty": ["C -0.31 -0.54 -0.22", "C 0.31 0.54 0.22", "C -1.68 2.41 0.21", "C -0.36 1.84 0.38", "C -1.77 3.87 0.25", "C 1.77 -3.87 -0.25", "C 0.36 -1.84 -0.38", "C 1.68 -2.41 -0.21", "C 1.77 0.61 0.38", "C 2.93 -0.25 0.21", "C 0.72 2.67 0.61", "C 1.95 1.96 0.61", "C 0.66 4.04 0.56", "C 2.92 -1.69 0.00", "C 4.24 0.40 0.25", "C 3.17 2.60 0.56", "C -4.24 -0.40 -0.25", "C -3.17 -2.60 -0.55", "C -2.93 0.25 -0.21", "C -1.77 -0.61 -0.38", "C -2.92 1.69 0.00", "C -0.66 -4.04 -0.55", "C -1.95 -1.96 -0.61", "C -0.72 -2.67 -0.61"], "landing_from_above": ["Ag 0.00 0.01 2.63", "C -0.31 -0.54 -0.21", "C 0.29 0.51 0.38", "C -1.69 2.41 0.26", "C -0.37 1.83 0.47", "C -1.77 3.87 0.27", "C 1.77 -3.87 -0.25", "C 0.36 -1.83 -0.40", "C 1.68 -2.41 -0.19", "C 1.77 0.59 0.47", "C 2.94 -0.26 0.26", "C 0.72 2.67 0.63", "C 1.95 1.96 0.63", "C 0.66 4.04 0.54", "C 2.92 -1.69 0.04", "C 4.24 0.40 0.27", "C 3.17 2.60 0.54", "C -4.23 -0.40 -0.25", "C -3.17 -2.59 -0.59", "C -2.93 0.25 -0.20", "C -1.77 -0.60 -0.40", "C -2.92 1.68 0.03", "C -0.66 -4.04 -0.59", "C -1.95 -1.95 -0.65", "C -0.72 -2.67 -0.65"], "deepest_minimum": ["Ag -0.68 0.30 2.77", "C -0.61 0.35 0.01", "C 0.62 -0.36 -0.01", "C -1.84 2.48 -0.01", "C -0.61 1.77 -0.01", "C -1.84 3.90 -0.01", "C 1.84 -3.90 0.01", "C 0.61 -1.77 0.00", "C 1.84 -2.48 0.00", "C 1.84 0.35 -0.01", "C 3.07 -0.35 -0.01", "C 0.61 2.48 -0.02", "C 1.84 1.77 -0.02", "C 0.61 3.90 -0.02", "C 3.07 -1.77 -0.01", "C 4.30 0.35 -0.01", "C 3.07 2.48 -0.02", "C -4.30 -0.35 0.01", "C -3.07 -2.48 0.01", "C -3.07 0.35 0.01", "C -1.84 -0.36 0.01", "C -3.07 1.77 0.00", "C -0.61 -3.90 0.01", "C -1.84 -1.77 0.01", "C -0.61 -2.48 0.01"], "top_of_the_path": ["Ag -0.28 0.16 0.86", "C 0.82 -1.23 2.16", "C 1.47 -0.09 2.16", "C -1.86 2.53 0.01", "C -0.63 1.96 0.26", "C -1.87 3.94 -0.13", "C 1.81 -3.90 0.09", "C 0.56 -2.06 1.02", "C 1.81 -2.54 0.46", "C 2.06 0.54 1.01", "C 3.10 -0.30 0.46", "C 0.62 2.58 0.32", "C 1.89 1.89 0.50", "C 0.60 3.97 0.02", "C 3.03 -1.75 0.38", "C 4.28 0.39 0.09", "C 3.06 2.53 0.08", "C -4.35 -0.35 -0.13", "C -3.14 -2.50 0.03", "C -3.12 0.35 0.01", "C -2.02 -0.44 0.27", "C -3.09 1.79 -0.06", "C -0.66 -3.92 0.09", "C -1.93 -1.83 0.32", "C -0.69 -2.58 0.51"]}, "run_times": ["relaxation with r²SCAN+rVV10 in our DFT code (2 atoms): 4 s on 8 vCPUs (AMD EPYC).", "starting structures, relaxed by the learned potential PET-MAD-S 1.6 (72 atoms): 119 s on 4 vCPUs (AMD EPYC).", "r²SCAN+rVV10 relaxations in our DFT code, with searches for lower electronic states, 17 runs (72 to 73 atoms): 77 to 415 s each on 16 vCPUs (AMD EPYC).", "a search for resting places and paths, by the learned potential PET-MAD-S 1.6 (73 atoms): 2,245 s on 8 vCPUs (AMD EPYC).", "r²SCAN+rVV10 climbing elastic band in our DFT code, with a search for lower electronic states at its top, 6 runs (73 atoms): 882 to 1,945 s each on 16 vCPUs (AMD EPYC).", "single points in our DFT code, with searches for lower electronic states, by r²SCAN+rVV10, rev-vdW-DF2, RPBE, 5 runs (1 to 73 atoms): 34 to 418 s each on 16 vCPUs (AMD EPYC).", "HSE06+rVV10 single point in our DFT code, started from r²SCAN+rVV10's, with searches for lower electronic states, 5 runs (1 to 73 atoms): 17 to 41 s each on one H200.", "single points in our DFT code, with searches for lower electronic states, by r²SCAN+rVV10 (72 atoms): 108 s on 16 vCPUs (AMD EPYC).", "r²SCAN+rVV10 relaxation of the solid metal in our DFT code (1 atoms): 7 s on 8 vCPUs (AMD EPYC)."]}